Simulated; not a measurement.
{"formula": "BaPdV2O8", "space_group": "P-3", "property": "electronic permittivity and Born charges", "method": {"name": "HSE06 perturbation theory, with the ions held, on the structure from r²SCAN", "program": "dft", "known_error": "In our tests of HSE06 on 19 crystals without moments, the electronic permittivity was typically 2% from the measured one, and at worst 35% too low."}, "notes": ["The indices and the reflectance, at normal incidence, hold well below the gap and above the vibrations, and the polarisability is by Clausius and Mossotti's relation. A single permittivity is a mean over directions, and the single index and the reflectance follow from the mean electronic permittivity. The principal indices are listed lowest first, and the birefringence is their spread.", "Tensors have x along a and y in the plane of a and b, and a Born tensor is that of the atom at its site's listed position, with a row for each direction of the field. An element's sites are numbered in the structure's order.", "The structure's stability wasn't tested in HSE06.", "The remaining notes are on the crystal's structure and ground state.", "In our tests on thirteen oxides of pentavalent V, the gap in r²SCAN was from 13% narrower than the measured one to 30% wider, and more often wider."], "values": {"electronic_permittivity": 4.78, "refractive_index": 2.19, "principal_refractive_indices": [2.057, 2.248, 2.248], "birefringence": 0.191, "reflectance_below_the_gap": 0.139, "electronic_polarisability_Å3_per_formula_unit": 22.6, "electronic_permittivity_tensor": [[5.06, 0, 0], [0, 5.06, 0], [0, 0, 4.23]], "born_charges_e": [{"site": "Ba", "mean": 2.86, "tensor": [[2.58, 0.06, 0], [-0.06, 2.58, 0], [0, 0, 3.44]]}, {"site": "Pd", "mean": 4.02, "tensor": [[4.49, 0.9, 0], [-0.9, 4.49, 0], [0, 0, 3.09]]}, {"site": "V", "mean": 4.88, "tensor": [[5.49, -1.42, 0], [1.42, 5.49, 0], [0, 0, 3.64]]}, {"site": "O1", "mean": -1.86, "tensor": [[-1.1, 0.06, 0], [-0.06, -1.1, 0], [0, 0, -3.38]]}, {"site": "O2", "mean": -2.15, "tensor": [[-0.65, -0.12, 0.04], [-0.71, -4.63, 1.5], [0.18, 1.25, -1.18]]}]}, "structure": {"cell": {"a": 5.148, "c": 7.414}, "sites": [["Ba", "1a", 0, 0, 0], ["Pd", "1b", 0, 0, 0.5], ["V", "2d", "1/3", "2/3", 0.2785], ["O", "2d", "1/3", "2/3", 0.0553], ["O", "6g", 0.0368, 0.3176, 0.3366]], "relaxed_in": "r²SCAN", "starting_structure": "a calculated one from the Alexandria database"}, "ground_state": {"method": "r²SCAN", "program": "dft", "energy_above_hull_meV_per_atom": 23, "magnetic_order": "none"}, "run_times": {"this_property": ["HSE06 single point (12 atoms, 24 k-points): 11 s on 16 vCPUs (Intel Xeon).", "HSE06 DFPT permittivity and Born charges with their ground state (12 atoms, 24 k-points, further k-points of its own for the field's response): 1.8 min on 16 vCPUs (Intel Xeon).", "Together these used 32 vCPU-minutes."]}}